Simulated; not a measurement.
{"formula": "K2MnU3O12", "space_group": "R-3m", "property": "refractive index and optical absorption", "method": {"name": "r²SCAN+U by independent particles, moved to HSE06's gap, without excitons, local fields, phonons or spin–orbit coupling", "program": "dft", "known_error": "We have no test on magnets, and in our tests on 54 other crystals with direct gaps over 1.2 eV, it missed the refractive index measured below the gap by 3% on average."}, "notes": ["Spin–orbit coupling, which is left out, narrows the band gap by an estimated 0.39 eV, and may move the onsets by as much. A solar cell's efficiency could be far from this one.", "The onsets share the error of HSE06's gap. In our tests on 44 magnetic insulators of 3d metals, HSE06 missed the measured gap, mostly an edge of absorption, by 0.7 eV on average, and was usually too wide.", "The remaining notes are on the crystal's structure and ground state.", "In our tests on oxides, the gap in r²SCAN with a U missed measured ones by 0.5 eV on average, and was about as often too wide as too narrow.", "With spin–orbit coupling a gap in r²SCAN+U is usually too narrow, so it needn't be nearer the real one than the gap without.", "r²SCAN+U can choose the wrong magnetic order, or give one to a crystal that really has none."], "caution": "Some of these results are doubtful; see the notes after them.", "structure": {"cell": {"a": 7.823, "c": 17.443}, "sites": [["K", "6c", 0, 0, 0.3556], ["Mn", "3a", 0, 0, 0], ["U", "9d", 0.5, 0, 0.5], ["O", "18h", 0.1155, 0.8845, 0.9399], ["O", "18h", 0.1267, 0.8733, 0.2005]], "relaxed_in": "r²SCAN+U (U = 1.7 eV on Mn and 1 eV on uranium)", "starting_structure": "a calculated one from the Alexandria database"}, "values": {"refractive_index_at_long_wavelengths": 2.1, "electronic_permittivity": 4.4, "refractive_index_at_589_nm": 2.21, "refractive_index_at_589_nm_by_polarisation": {"across c": 2.18, "along c": 2.26}, "birefringence_at_long_wavelengths": 0.074, "birefringence_at_589_nm": 0.086, "abbe_number": 12, "onset_of_direct_absorption_at_1_per_μm_eV": 3.21, "onset_above_band_gap_eV": 0.18, "onset_of_direct_absorption_at_10_per_μm_eV": 3.57, "direct_absorption_at_589_nm_per_μm": 0, "efficiency_of_an_ideal_solar_cell_0.5_μm_thick_by_direct_absorption_percent": 2.6}, "ground_state": {"method": "r²SCAN+U", "program": "dft", "energy_above_hull_meV_per_atom": 81, "magnetic_order": "antiferromagnetic", "kind_of_order_is_decided_in_this_method": false}, "notes_on_the_results": {"notes": ["Every transition is moved up by 1.02 eV, which makes the least direct gap 3.17 eV, as in HSE06. The band gap in HSE06 is 3.03 eV, and without phonons nothing is absorbed between the two.", "The transition across r²SCAN+U's least direct gap is forbidden or nearly so: its Kane energy 2|p|²/m is under 0.01 eV. The first transition at that point whose mean Kane energy is 1 eV or more lies 1.37 eV higher.", "The polarisations' onsets lie close together: their spread, from where one reaches 1 per μm to where all do, is 0.04 eV.", "Up to 10 eV, the mean ε₂, smoothed by 0.1 eV, has peaks of 5.1 at 4.6 eV and 4.6 at 6.7 eV.", "Sunlight (AM1.5G) offers 1.7 mA/cm² above the band gap of 3.03 eV, of which a film 500 nm thick on a mirror, with no reflection at its front, absorbs 1.0 by direct transitions. With only the radiative loss of a perfect absorber with that gap, a film's efficiency would be 2.6%.", "In a magnet one shift for all transitions is crude, and those within an ion's own shell, which colour many such crystals, are missing. If p, d or f levels of uranium form a band edge, spin–orbit coupling mixes them, which can brighten a weak or forbidden transition, though not one that parity forbids. r²SCAN+U misplaces the f levels of uranium, so the transitions from or to them are unreliable.", "The order of its spins splits polarisations that the given structure makes alike, so the spread of the onsets is unsure, and the birefringence may owe something to that order.", "The remaining notes are on the crystal's structure and ground state.", "The magnetic order is undecided, since the lowest states are too close to rank with confidence. The spins lie 7.4 Å or more apart and hardly couple, so they would be paramagnetic at all but the lowest temperatures.", "The ground state's band edges weren't searched for again with spin–orbit coupling, so its gap with that may be too wide."]}, "run_times": {"this_property": ["HSE06 single point with band energies (36 atoms, 15 k-points, bands at 8 k-points, spin-polarised): 7.1 min on 32 vCPUs (AMD EPYC).", "r²SCAN+U single point with independent-particle optics, 2 runs (36 atoms, 108 k-points, spin-polarised): 53 s (1 k-point for the optics, 136 empty bands) and 91 min (206 empty bands, k·p interpolation between the k-points) on 16 vCPUs (AMD EPYC).", "Together these used 28 vCPU-hours."]}}